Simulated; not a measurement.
{"formula": "Rb2CO3", "space_group": "Pnma", "property": "infrared spectrum", "method": {"name": "r²SCAN, from the harmonic vibrations at Γ and the Born charges", "program": "dft", "known_error": "In our tests of r²SCAN on 200 measured infrared and Raman lines of 41 crystals, half of the frequencies were within 1.6% and nine in ten within 7%, soft ones worst, but no intensity was compared with a measurement."}, "notes": ["By symmetry, the optical modes are 11Ag + 7B1g + 11B2g + 7B3g, seen in Raman spectra alone; 10B1u + 6B2u + 10B3u, seen in infrared spectra alone; and 7Au, seen in neither.", "Only a few kinds of bond are examined in naming a mode's motion, so it may also stretch others.", "The lines are at their harmonic, transverse frequencies. Stability away from Γ wasn't calculated. Intensities are areas, averaged over directions and for a mole of the formula as it's written. A relative one has the largest as 100, and is null where symmetry forbids the line. Brackets give the direction of the field that is absorbed. Only the main shares of the kinetic energy are given.", "The remaining notes are on the crystal's structure and ground state.", "The gap in r²SCAN is typically 20 to 30% too narrow, by our tests."], "caution": "Some of these results are doubtful; see the notes after them.", "structure": {"cell": {"a": 7.484, "b": 5.952, "c": 9.98}, "sites": [["Rb", "4c", 0.0329, 0.25, 0.2265], ["Rb", "4c", 0.1841, 0.25, 0.5823], ["C", "4c", 0.2568, 0.25, 0.9176], ["O", "4c", 0.3221, 0.25, 0.0379], ["O", "8d", 0.2258, 0.0618, 0.8575]], "relaxed_in": "r²SCAN", "starting_structure": "a calculated one from the Materials Project"}, "values": {"infrared_active_lines": 26, "strongest_line_cm-1": 1409, "its_intensity_km_per_mol": 1358, "total_intensity_km_per_mol": 3098, "highest_polar_longitudinal_frequency_cm-1": 1498, "lines": [{"frequency_cm-1": 34, "symmetry": "Ag", "relative_intensity": null, "raman_active": true, "kinetic_energy": "Rb 70%, O 28%"}, {"frequency_cm-1": 35, "symmetry": "Au", "relative_intensity": null, "raman_active": false, "kinetic_energy": "O 52%, Rb 48%"}, {"frequency_cm-1": 43, "symmetry": "B3u (∥ a)", "relative_intensity": 0, "raman_active": false, "kinetic_energy": "Rb 67%, O 31%"}, {"frequency_cm-1": 47, "symmetry": "B1u (∥ c)", "relative_intensity": 0, "raman_active": false, "kinetic_energy": "Rb 94%"}, {"frequency_cm-1": 53, "symmetry": "B2g", "relative_intensity": null, "raman_active": true, "kinetic_energy": "Rb 89%"}, {"frequency_cm-1": 57, "symmetry": "B3g", "relative_intensity": null, "raman_active": true, "kinetic_energy": "Rb 71%, O 27%"}, {"frequency_cm-1": 60, "symmetry": "Ag", "relative_intensity": null, "raman_active": true, "kinetic_energy": "Rb 87%"}, {"frequency_cm-1": 66, "symmetry": "B1g", "relative_intensity": null, "raman_active": true, "kinetic_energy": "Rb 91%"}, {"frequency_cm-1": 71, "symmetry": "Au", "relative_intensity": null, "raman_active": false, "kinetic_energy": "Rb 87%"}, {"frequency_cm-1": 73, "symmetry": "Ag", "relative_intensity": null, "raman_active": true, "kinetic_energy": "Rb 84%"}, {"frequency_cm-1": 75, "symmetry": "B2u (∥ b)", "relative_intensity": 0, "raman_active": false, "kinetic_energy": "O 91%", "motion": "turns CO₃ groups"}, {"frequency_cm-1": 76, "symmetry": "B1g", "relative_intensity": null, "raman_active": true, "kinetic_energy": "Rb 70%, O 25%"}, {"frequency_cm-1": 76, "symmetry": "B3u (∥ a)", "relative_intensity": 0, "raman_active": false, "kinetic_energy": "Rb 97%"}, {"frequency_cm-1": 76, "symmetry": "B3g", "relative_intensity": null, "raman_active": true, "kinetic_energy": "Rb 82%, O 16%"}, {"frequency_cm-1": 77, "symmetry": "B2g", "relative_intensity": null, "raman_active": true, "kinetic_energy": "Rb 98%"}, {"frequency_cm-1": 80, "symmetry": "Ag", "relative_intensity": null, "raman_active": true, "kinetic_energy": "Rb 89%"}, {"frequency_cm-1": 97, "symmetry": "B2g", "relative_intensity": null, "raman_active": true, "kinetic_energy": "Rb 92%"}, {"frequency_cm-1": 97, "symmetry": "B1g", "relative_intensity": null, "raman_active": true, "kinetic_energy": "O 94%", "motion": "turns CO₃ groups"}, {"frequency_cm-1": 98, "symmetry": "B2u (∥ b)", "relative_intensity": 0, "raman_active": false, "kinetic_energy": "Rb 91%"}, {"frequency_cm-1": 99, "symmetry": "B3u (∥ a)", "relative_intensity": 0, "raman_active": false, "kinetic_energy": "Rb 95%"}, {"frequency_cm-1": 99, "symmetry": "B1u (∥ c)", "relative_intensity": 0, "raman_active": false, "kinetic_energy": "Rb 99%"}, {"frequency_cm-1": 108, "symmetry": "Au", "relative_intensity": null, "raman_active": false, "kinetic_energy": "Rb 52%, O 47%"}, {"frequency_cm-1": 113, "symmetry": "B2g", "relative_intensity": null, "raman_active": true, "kinetic_energy": "Rb 81%, O 15%"}, {"frequency_cm-1": 114, "symmetry": "B3g", "relative_intensity": null, "raman_active": true, "kinetic_energy": "O 75%, Rb 24%", "motion": "turns CO₃ groups"}, {"frequency_cm-1": 118, "symmetry": "B3u (∥ a)", "relative_intensity": 3, "raman_active": false, "kinetic_energy": "O 49%, Rb 46%"}, {"frequency_cm-1": 120, "symmetry": "B1u (∥ c)", "relative_intensity": 0, "raman_active": false, "kinetic_energy": "Rb 79%, O 17%"}, {"frequency_cm-1": 121, "symmetry": "Ag", "relative_intensity": null, "raman_active": true, "kinetic_energy": "O 55%, Rb 37%"}, {"frequency_cm-1": 136, "symmetry": "B1u (∥ c)", "relative_intensity": 0, "raman_active": false, "kinetic_energy": "O 63%, Rb 22%", "motion": "shifts CO₃ groups"}, {"frequency_cm-1": 136, "symmetry": "B2u (∥ b)", "relative_intensity": 2, "raman_active": false, "kinetic_energy": "O 93%", "motion": "turns CO₃ groups"}, {"frequency_cm-1": 137, "symmetry": "B3g", "relative_intensity": null, "raman_active": true, "kinetic_energy": "O 89%", "motion": "turns CO₃ groups"}, {"frequency_cm-1": 138, "symmetry": "Au", "relative_intensity": null, "raman_active": false, "kinetic_energy": "O 73%, C 17%", "motion": "shifts CO₃ groups"}, {"frequency_cm-1": 142, "symmetry": "B3g", "relative_intensity": null, "raman_active": true, "kinetic_energy": "O 73%, Rb 17%"}, {"frequency_cm-1": 145, "symmetry": "Ag", "relative_intensity": null, "raman_active": true, "kinetic_energy": "O 61%, Rb 24%", "motion": "shifts CO₃ groups"}, {"frequency_cm-1": 145, "symmetry": "B2u (∥ b)", "relative_intensity": 9, "raman_active": false, "kinetic_energy": "O 68%, Rb 21%", "motion": "shifts CO₃ groups"}, {"frequency_cm-1": 146, "symmetry": "B1u (∥ c)", "relative_intensity": 10, "raman_active": false, "kinetic_energy": "O 60%, Rb 26%", "motion": "shifts CO₃ groups"}, {"frequency_cm-1": 147, "symmetry": "B1g", "relative_intensity": null, "raman_active": true, "kinetic_energy": "O 57%, Rb 31%", "motion": "shifts CO₃ groups"}, {"frequency_cm-1": 147, "symmetry": "Au", "relative_intensity": null, "raman_active": false, "kinetic_energy": "O 97%", "motion": "turns CO₃ groups"}, {"frequency_cm-1": 148, "symmetry": "B1g", "relative_intensity": null, "raman_active": true, "kinetic_energy": "O 96%", "motion": "turns CO₃ groups"}, {"frequency_cm-1": 153, "symmetry": "B3u (∥ a)", "relative_intensity": 5, "raman_active": false, "kinetic_energy": "O 71%, Rb 18%", "motion": "shifts CO₃ groups"}, {"frequency_cm-1": 158, "symmetry": "B2g", "relative_intensity": null, "raman_active": true, "kinetic_energy": "O 73%, Rb 18%"}, {"frequency_cm-1": 167, "symmetry": "B2g", "relative_intensity": null, "raman_active": true, "kinetic_energy": "O 68%, Rb 19%", "motion": "shifts CO₃ groups"}, {"frequency_cm-1": 172, "symmetry": "Ag", "relative_intensity": null, "raman_active": true, "kinetic_energy": "O 84%", "motion": "turns CO₃ groups"}, {"frequency_cm-1": 185, "symmetry": "B2g", "relative_intensity": null, "raman_active": true, "kinetic_energy": "O 82%", "motion": "shifts CO₃ groups"}, {"frequency_cm-1": 185, "symmetry": "B1u (∥ c)", "relative_intensity": 0, "raman_active": false, "kinetic_energy": "O 94%", "motion": "turns CO₃ groups"}, {"frequency_cm-1": 191, "symmetry": "B3u (∥ a)", "relative_intensity": 0, "raman_active": false, "kinetic_energy": "O 81%, C 16%", "motion": "shifts CO₃ groups"}, {"frequency_cm-1": 682, "symmetry": "B2u (∥ b)", "relative_intensity": 0, "raman_active": false, "kinetic_energy": "O 92%", "motion": "bends CO₃ groups"}, {"frequency_cm-1": 683, "symmetry": "B1u (∥ c)", "relative_intensity": 0, "raman_active": false, "kinetic_energy": "O 92%", "motion": "bends CO₃ groups"}, {"frequency_cm-1": 683, "symmetry": "Ag", "relative_intensity": null, "raman_active": true, "kinetic_energy": "O 93%", "motion": "bends CO₃ groups"}, {"frequency_cm-1": 683, "symmetry": "Au", "relative_intensity": null, "raman_active": false, "kinetic_energy": "O 92%", "motion": "bends CO₃ groups"}, {"frequency_cm-1": 684, "symmetry": "B3g", "relative_intensity": null, "raman_active": true, "kinetic_energy": "O 92%", "motion": "bends CO₃ groups"}, {"frequency_cm-1": 684, "symmetry": "B1g", "relative_intensity": null, "raman_active": true, "kinetic_energy": "O 93%", "motion": "bends CO₃ groups"}, {"frequency_cm-1": 687, "symmetry": "B2g", "relative_intensity": null, "raman_active": true, "kinetic_energy": "O 93%", "motion": "bends CO₃ groups"}, {"frequency_cm-1": 687, "symmetry": "B3u (∥ a)", "relative_intensity": 0, "raman_active": false, "kinetic_energy": "O 92%", "motion": "bends CO₃ groups"}, {"frequency_cm-1": 869, "symmetry": "B3u (∥ a)", "relative_intensity": 2, "raman_active": false, "kinetic_energy": "C 81%, O 19%", "motion": "bends CO₃ groups"}, {"frequency_cm-1": 870, "symmetry": "B1u (∥ c)", "relative_intensity": 0, "raman_active": false, "kinetic_energy": "C 81%, O 19%", "motion": "bends CO₃ groups"}, {"frequency_cm-1": 870, "symmetry": "Ag", "relative_intensity": null, "raman_active": true, "kinetic_energy": "C 80%, O 20%", "motion": "bends CO₃ groups"}, {"frequency_cm-1": 871, "symmetry": "B2g", "relative_intensity": null, "raman_active": true, "kinetic_energy": "C 80%, O 20%", "motion": "bends CO₃ groups"}, {"frequency_cm-1": 1064, "symmetry": "B2g", "relative_intensity": null, "raman_active": true, "kinetic_energy": "O 100%", "motion": "stretches C–O symmetrically"}, {"frequency_cm-1": 1064, "symmetry": "B1u (∥ c)", "relative_intensity": 0, "raman_active": false, "kinetic_energy": "O 100%", "motion": "stretches C–O symmetrically"}, {"frequency_cm-1": 1064, "symmetry": "B3u (∥ a)", "relative_intensity": 0, "raman_active": false, "kinetic_energy": "O 100%", "motion": "stretches C–O symmetrically"}, {"frequency_cm-1": 1065, "symmetry": "Ag", "relative_intensity": null, "raman_active": true, "kinetic_energy": "O 100%", "motion": "stretches C–O symmetrically"}, {"frequency_cm-1": 1392, "symmetry": "B1u (∥ c)", "relative_intensity": 84, "raman_active": false, "kinetic_energy": "C 73%, O 27%", "motion": "stretches C–O antisymmetrically"}, {"frequency_cm-1": 1398, "symmetry": "Ag", "relative_intensity": null, "raman_active": true, "kinetic_energy": "C 73%, O 27%", "motion": "stretches C–O antisymmetrically"}, {"frequency_cm-1": 1403, "symmetry": "Au", "relative_intensity": null, "raman_active": false, "kinetic_energy": "C 73%, O 27%", "motion": "stretches C–O antisymmetrically"}, {"frequency_cm-1": 1409, "symmetry": "B2u (∥ b)", "relative_intensity": 100, "raman_active": false, "kinetic_energy": "C 73%, O 27%", "motion": "stretches C–O antisymmetrically"}, {"frequency_cm-1": 1411, "symmetry": "B3g", "relative_intensity": null, "raman_active": true, "kinetic_energy": "C 73%, O 27%", "motion": "stretches C–O antisymmetrically"}, {"frequency_cm-1": 1411, "symmetry": "B2g", "relative_intensity": null, "raman_active": true, "kinetic_energy": "C 73%, O 27%", "motion": "stretches C–O antisymmetrically"}, {"frequency_cm-1": 1413, "symmetry": "B1g", "relative_intensity": null, "raman_active": true, "kinetic_energy": "C 73%, O 27%", "motion": "stretches C–O antisymmetrically"}, {"frequency_cm-1": 1461, "symmetry": "B3u (∥ a)", "relative_intensity": 10, "raman_active": false, "kinetic_energy": "C 71%, O 29%", "motion": "stretches C–O antisymmetrically"}]}, "ground_state": {"method": "r²SCAN", "program": "dft", "energy_above_hull_meV_per_atom": 0, "magnetic_order": "none"}, "notes_on_the_results": {"notes": ["The second strongest line, at 1392 cm⁻¹, is 84% as strong as the strongest, so a small error could make them change places.", "The Born charges, as means over directions and each element's atoms, are 1.24 for Rb, 2.03 for C and −1.50 for O. A line's dipole needn't follow from the mean Born charges, since their principal values run from 0.05 to 3.06 for C and from −2.51 to −0.78 for O."]}, "run_times": {"this_property": ["r²SCAN DFPT Γ-point phonons, permittivity and Born charges with their ground state (24 atoms, 24 k-points, further k-points of its own for the field's response): 1.8 min on 16 vCPUs (Intel Xeon)."]}}